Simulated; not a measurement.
{"material": "amorphous SiO₂/largely crystalline HfO₂ with an oxide layer of Pr", "family": "dipole layers between amorphous silica and largely crystalline hafnia", "design": {"dopant": "Pr", "codopant": null, "share": 50}, "added_cations_1e14_per_cm2": {"Pr": 7.26}, "method": "Learned potentials made this structure. NEP89 quenched the two films, and PET-MAD relaxed them, and then, with every mass set to 25 u, melted the middle of the stack at 5000 K, held it at 3200 K for 4.5 ps, cooled it to 1400 K in 9 ps and then to 100 K, and relaxed it. r²SCAN in our DFT code at 500 eV (PAW, Γ point, dipole correction) then relaxed it for up to 12 steps, towards 0.12 eV/Å. Atoms tagged 0 stayed where the potentials put them, and those tagged 2 moved as one body. The undoped stacks' and crystalline oxides' values were calculated beforehand in our DFT code, with the same PAW files. A threshold shift is the vacuum step of a blank, which is the same stack with a layer of HfO₂, less this stack's. The learned potential is poor for open 4f shells, so it melted La in place of Pr, and only the DFT relaxation tells the two apart. There Pr is trivalent, with its 4f electrons held in the core, so their levels are left out of the gap.", "check_against_measurements": "This method missed its check: for six elements, differences between mean shifts were 0.32 V off, where 0.25 was allowed and predicting no change gives 0.44. That supports a large change's direction, and not its size. The other quantities are unchecked. No measured shift was compared for Pr.", "limits": "There is no silicon channel, gate metal or fixed charge, and the layer was put at the interface by hand. The potentials have no explicit long-range electrostatics. PET-MAD's energies favour large dipoles more than r²SCAN's do, so it probably exaggerates differences between layers. The slab's free faces can set its gap. The melt's height is fixed by an assumed volume for each oxide, which the added thickness mostly repeats.", "note": "This is one small glass. Its step scatters from glass to glass by 0.6 to 1.2 V, depending on the layer, so only the mean of many is a prediction. A state's shares are as our DFT code divides it among the atoms, and another division would give other shares.", "caution": "Some of these results are doubtful; see the notes after them.", "zero_of_the_shifts": "The blank only adds HfO₂ to HfO₂, which should shift nothing, yet its vacuum step lies 0.26 ± 0.05 V from that of the stack with no layer, for an unknown cause. So the zero of these shifts is unsure by about that much, and those from the blank were mostly more negative than the measured ones.", "threshold_shift_of_all_cells_V": {"mean": -0.682, "standard_error": 0.071, "cells": 128, "mean_from_the_stack_with_no_layer": -0.417}, "r2SCAN": {"vacuum_step_hafnia_less_silica_eV": -0.426, "slab_gap_eV": 3.913, "highest_filled_state_shares": {"Si": 0.0, "O": 0.95, "Hf": 0.03, "Pr": 0.02}, "lowest_empty_state_shares": {"Si": 0.05, "O": 0.65, "Hf": 0.04, "Pr": 0.26}, "threshold_shift_V": -0.841, "largest_force_left_eV_per_angstrom": 0.105, "dopants": {"Pr": {"effective_coordination_number": 5.27, "oxygen_bond_angstrom": 2.396, "share_of_its_oxygens_on_Si": 0.33, "share_of_its_oxygens_on_Hf": 0.63}}, "Si_O_Si_bridges": 44, "oxygens_on_one_Si": 8, "O_O_bonds": 0}, "structure_from_the_learned_potentials": {"cell_angstrom": [10.5, 10.5, 30.0], "elements": "Si O Si O O O O O O Si O O Si O O O Si O O O Si O O O Si O O O O O Si O Si Si Si Si Si Si O O O O O Si Si O O O Si O O Si O Si Si O O Si O Si O O O O Si O O O O O Si O O O O Hf O O O O Hf O O Hf O Hf Hf O O O O O Hf O Hf O Hf O Hf Hf Hf O Hf O Hf O Hf O Hf O O Hf O O Hf O Hf O O O O O O Hf Hf Hf Hf O O O O Hf O O O O O O O O O Hf O O O O Pr Pr O O O O O Pr O Pr O O Pr O Pr Pr Pr O", "tags": "11010110011110111000000011111010111100011100100100101001100110111001000112222112122212121111211211121212221122211211221112111221122222221111221211111111111111111111", "positions_angstrom": [[4.553, 10.068, 13.57], [3.13, 9.464, 12.967], [9.562, 9.841, 6.754], [7.89, 3.345, 16.998], [8.583, 8.67, 6.146], [10.141, 2.528, 12.072], [5.33, 8.914, 14.403], [3.155, 3.699, 8.31], [9.185, 4.072, 6.05], [3.247, 6.64, 11.202], [4.633, 10.088, 9.88], [0.48, 9.368, 12.73], [7.426, 8.192, 9.995], [2.905, 9.26, 8.042], [3.286, 5.366, 10.201], [6.022, 3.152, 10.448], [3.279, 9.25, 9.591], [1.441, 1.63, 7.745], [7.373, 2.01, 6.229], [2.531, 6.176, 7.759], [7.741, 3.559, 6.68], [5.068, 5.57, 8.039], [2.299, 7.861, 5.819], [6.284, 1.317, 8.5], [5.83, 9.673, 10.903], [1.193, 3.099, 10.041], [8.56, 7.182, 10.504], [6.834, 0.893, 16.023], [8.796, 0.42, 12.625], [8.574, 0.166, 7.771], [9.841, 10.141, 13.616], [7.752, 3.458, 8.336], [4.4, 5.194, 13.686], [7.062, 2.446, 9.406], [6.428, 3.777, 11.896], [8.672, 1.864, 11.922], [7.122, 0.737, 7.244], [2.515, 6.272, 6.142], [0.587, 4.054, 7.765], [3.647, 7.768, 10.114], [7.481, 2.756, 12.669], [5.159, 3.908, 12.91], [2.121, 0.061, 5.841], [1.067, 1.28, 6.176], [8.647, 5.887, 11.497], [4.037, 5.784, 5.665], [10.129, 0.573, 5.842], [2.048, 9.713, 10.571], [3.575, 5.255, 8.594], [0.416, 9.106, 7.266], [7.158, 5.196, 11.633], [7.108, 8.424, 6.845], [9.039, 6.421, 12.954], [5.492, 5.781, 6.479], [1.964, 9.177, 6.716], [7.362, 9.83, 10.296], [5.464, 5.61, 14.829], [1.657, 3.068, 8.481], [7.347, 8.009, 8.405], [0.392, 3.781, 11.293], [6.062, 8.016, 10.929], [6.373, 9.893, 6.686], [4.143, 6.292, 12.501], [9.684, 4.813, 10.842], [1.886, 9.033, 12.042], [0.985, 2.749, 5.467], [1.237, 5.369, 5.594], [8.251, 1.874, 10.359], [6.233, 7.219, 6.213], [6.572, 4.59, 6.153], [0.334, 4.105, 6.164], [1.903, 7.366, 11.9], [8.684, 5.999, 15.802], [2.416, 8.198, 22.712], [0.653, 3.265, 24.528], [4.165, 7.085, 22.999], [5.911, 5.678, 22.514], [0.653, 1.561, 20.799], [4.174, 1.603, 20.806], [7.669, 0.458, 24.464], [5.902, 0.278, 20.401], [4.161, 3.269, 24.526], [0.66, 0.456, 24.47], [4.159, 1.834, 23.001], [0.678, 4.244, 20.624], [0.665, 7.082, 23.006], [9.424, 5.522, 20.365], [7.657, 3.268, 24.524], [9.605, 4.145, 18.755], [7.642, 9.545, 20.447], [5.751, 9.474, 18.789], [2.632, 6.65, 18.908], [9.407, 4.418, 24.101], [9.418, 1.52, 18.8], [5.963, 5.639, 20.474], [2.403, 0.421, 22.516], [9.424, 0.131, 20.356], [2.623, 9.366, 18.725], [7.818, 2.784, 18.972], [2.407, 4.417, 24.101], [2.407, 0.119, 20.365], [5.909, 2.949, 22.706], [9.764, 4.623, 16.676], [4.158, 5.709, 24.467], [0.655, 1.831, 22.999], [4.171, 8.517, 24.528], [7.592, 8.174, 18.855], [0.645, 6.737, 20.756], [5.91, 4.419, 24.095], [7.665, 8.518, 24.525], [5.916, 8.201, 22.704], [4.16, 8.105, 19.208], [0.602, 2.846, 16.955], [9.408, 5.678, 22.52], [2.39, 5.374, 20.422], [9.132, 6.758, 18.782], [9.418, 9.67, 24.097], [9.418, 8.199, 22.712], [2.439, 1.521, 18.836], [0.923, 5.909, 16.533], [0.636, 9.553, 20.44], [0.67, 8.514, 24.533], [5.931, 6.834, 18.895], [4.057, 2.766, 18.988], [0.74, 2.809, 19.092], [7.66, 1.834, 22.995], [5.918, 9.667, 24.096], [7.501, 4.336, 20.181], [10.314, 4.045, 14.778], [5.912, 0.425, 22.514], [7.656, 5.71, 24.473], [7.665, 7.084, 23.0], [4.162, 0.458, 24.469], [2.406, 2.946, 22.716], [9.414, 0.424, 22.509], [2.401, 5.673, 22.518], [9.282, 9.447, 18.521], [4.4, 4.339, 20.206], [4.169, 6.809, 20.908], [4.514, 3.41, 17.096], [0.659, 5.706, 24.478], [2.416, 9.667, 24.101], [7.699, 1.584, 20.817], [9.407, 2.952, 22.707], [5.968, 1.809, 18.865], [4.177, 9.566, 20.729], [8.824, 0.121, 16.521], [5.089, 9.85, 16.539], [4.15, 7.797, 17.093], [9.044, 9.101, 14.542], [2.382, 4.069, 18.768], [7.338, 8.623, 16.843], [5.522, 10.428, 12.284], [7.307, 7.35, 14.75], [1.309, 4.488, 12.386], [3.362, 5.633, 16.836], [7.695, 6.814, 20.901], [4.231, 0.808, 14.557], [0.687, 7.984, 18.618], [0.005, 0.704, 14.656], [6.139, 2.95, 15.51], [1.395, 2.557, 14.858], [0.578, 6.062, 13.986], [3.032, 4.799, 14.482]]}, "structure_after_r2SCAN": {"cell_angstrom": [10.5, 10.5, 30.0], "elements": "Si O Si O O O O O O Si O O Si O O O Si O O O Si O O O Si O O O O O Si O Si Si Si Si Si Si O O O O O Si Si O O O Si O O Si O Si Si O O Si O Si O O O O Si O O O O O Si O O O O Hf O O O O Hf O O Hf O Hf Hf O O O O O Hf O Hf O Hf O Hf Hf Hf O Hf O Hf O Hf O Hf O O Hf O O Hf O Hf O O O O O O Hf Hf Hf Hf O O O O Hf O O O O O O O O O Hf O O O O Pr Pr O O O O O Pr O Pr O O Pr O Pr Pr Pr O", "tags": "11010110011110111000000011111010111100011100100100101001100110111001000112222112122212121111211211121212221122211211221112111221122222221111221211111111111111111111", "positions_angstrom": [[4.776, 10.118, 13.528], [3.371, 9.442, 12.948], [9.562, 9.841, 6.754], [8.352, 3.484, 16.861], [8.583, 8.67, 6.146], [10.247, 2.551, 12.031], [5.662, 9.001, 14.29], [3.155, 3.699, 8.31], [9.185, 4.072, 6.05], [3.43, 6.617, 11.176], [4.758, 10.043, 9.796], [0.712, 9.326, 12.7], [7.503, 8.194, 9.989], [2.905, 9.26, 8.042], [3.322, 5.337, 10.199], [6.088, 3.091, 10.462], [3.399, 9.21, 9.554], [1.441, 1.63, 7.745], [7.373, 2.01, 6.229], [2.531, 6.176, 7.759], [7.741, 3.559, 6.68], [5.068, 5.57, 8.039], [2.299, 7.861, 5.819], [6.284, 1.317, 8.5], [5.943, 9.707, 10.861], [1.268, 3.091, 10.044], [8.646, 7.17, 10.426], [7.215, 0.937, 15.874], [9.026, 0.358, 12.465], [8.574, 0.166, 7.771], [10.077, 10.162, 13.512], [7.752, 3.458, 8.336], [4.665, 5.185, 13.612], [7.109, 2.417, 9.397], [6.605, 3.717, 11.865], [8.825, 1.821, 11.842], [7.122, 0.737, 7.244], [2.515, 6.272, 6.142], [0.587, 4.054, 7.765], [3.784, 7.712, 10.031], [7.643, 2.683, 12.638], [5.383, 3.849, 12.917], [2.121, 0.061, 5.841], [1.067, 1.28, 6.176], [8.785, 5.915, 11.461], [4.037, 5.784, 5.665], [10.129, 0.573, 5.842], [2.218, 9.678, 10.572], [3.575, 5.255, 8.594], [0.416, 9.106, 7.266], [7.352, 5.109, 11.548], [7.108, 8.424, 6.845], [9.114, 6.507, 12.902], [5.492, 5.781, 6.479], [1.964, 9.177, 6.716], [7.47, 9.837, 10.246], [5.758, 5.655, 14.705], [1.657, 3.068, 8.481], [7.347, 8.009, 8.405], [0.538, 3.801, 11.318], [6.164, 8.049, 10.957], [6.373, 9.893, 6.686], [4.41, 6.246, 12.397], [9.915, 4.907, 10.857], [2.12, 9.004, 12.044], [0.985, 2.749, 5.467], [1.237, 5.369, 5.594], [8.352, 1.871, 10.293], [6.233, 7.219, 6.213], [6.572, 4.59, 6.153], [0.334, 4.105, 6.164], [2.128, 7.336, 11.928], [9.222, 6.163, 15.65], [3.0, 8.196, 22.494], [1.237, 3.263, 24.31], [4.749, 7.082, 22.781], [6.495, 5.676, 22.295], [1.207, 1.56, 20.554], [4.736, 1.602, 20.595], [8.254, 0.456, 24.246], [6.454, 0.274, 20.197], [4.745, 3.267, 24.308], [1.244, 0.454, 24.252], [4.743, 1.832, 22.783], [1.264, 4.244, 20.41], [1.249, 7.08, 22.788], [9.99, 5.508, 20.171], [8.241, 3.265, 24.305], [10.121, 4.08, 18.638], [8.214, 9.551, 20.253], [6.311, 9.469, 18.621], [3.19, 6.656, 18.721], [9.992, 4.415, 23.883], [9.946, 1.485, 18.521], [6.532, 5.627, 20.272], [2.988, 0.419, 22.298], [10.003, 0.132, 20.128], [3.228, 9.392, 18.466], [8.366, 2.778, 18.809], [2.991, 4.414, 23.883], [2.988, 0.122, 20.134], [6.493, 2.947, 22.488], [10.162, 4.726, 16.609], [4.742, 5.706, 24.249], [1.239, 1.829, 22.781], [4.756, 8.515, 24.309], [8.153, 8.151, 18.702], [1.205, 6.74, 20.536], [6.494, 4.416, 23.877], [8.249, 8.515, 24.307], [6.5, 8.199, 22.486], [4.732, 8.079, 18.993], [1.151, 3.024, 16.758], [9.992, 5.675, 22.302], [2.967, 5.372, 20.224], [9.69, 6.678, 18.538], [10.002, 9.668, 23.878], [10.003, 8.197, 22.494], [3.02, 1.533, 18.605], [1.369, 6.044, 16.364], [1.223, 9.556, 20.222], [1.254, 8.512, 24.315], [6.511, 6.814, 18.69], [4.622, 2.786, 18.791], [1.313, 2.823, 18.854], [8.245, 1.831, 22.777], [6.502, 9.664, 23.878], [8.053, 4.326, 20.018], [10.482, 4.103, 14.694], [6.497, 0.422, 22.295], [8.24, 5.708, 24.255], [8.249, 7.082, 22.782], [4.746, 0.456, 24.251], [2.99, 2.943, 22.498], [9.998, 0.422, 22.291], [2.986, 5.671, 22.299], [9.845, 9.394, 18.325], [4.963, 4.34, 20.024], [4.755, 6.81, 20.698], [5.061, 3.498, 16.932], [1.243, 5.704, 24.26], [3.001, 9.665, 23.883], [8.29, 1.584, 20.598], [9.991, 2.95, 22.489], [6.513, 1.802, 18.666], [4.729, 9.557, 20.529], [9.21, 0.085, 16.391], [5.468, 9.936, 16.442], [4.733, 7.752, 16.903], [9.297, 9.122, 14.441], [2.954, 4.082, 18.565], [7.78, 8.665, 16.71], [5.64, 10.555, 12.184], [7.574, 7.405, 14.743], [1.496, 4.399, 12.44], [3.78, 5.608, 16.662], [8.274, 6.83, 20.672], [4.425, 0.818, 14.543], [1.249, 7.967, 18.455], [0.251, 0.758, 14.505], [6.638, 3.024, 15.374], [1.689, 2.696, 14.559], [0.67, 6.152, 13.989], [3.31, 4.771, 14.396]]}, "notes_on_the_results": {"known_limit": "Where our DFT code holds a lanthanide's 4f shell in the core, it uses pslibrary's PAW files with an added f projector. That projector was set by agreement with VASP, so a repeat in VASP isn't wholly independent. "}, "run_times": ["melt and quench of 2 cells with the learned potential PET-MAD, 64 runs (164 atoms): 1,977 to 4,476 s each on 4 vCPUs (AMD EPYC, Intel Xeon).", "r²SCAN relaxation in our DFT code, 128 runs (164 atoms): 141 to 1,120 s each on 16 vCPUs (AMD EPYC, Intel Xeon).", "HSE06 single point in our DFT code, 4 runs (164 atoms): 504 to 854 s each on 16 vCPUs (AMD EPYC, Intel Xeon)."]}